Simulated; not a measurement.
{"subject": "Diffusion of one W adatom on Ti(0001) under 3% of biaxial compression", "series": ["Adatoms on Ti(0001) under 3% of biaxial compression, in which the adatom changes", "W adatoms on Ti(0001), under strain, in which the biaxial strain changes"], "substrate": "The cell has Ti₆₄ and one adatom, in 11.26 × 11.26 Å at 60°, and is 22.2 Å high. It was cut from the hcp crystal (a = 2.901 Å in PBEsol, and r²SCAN+rVV10's c/a of 1.580), with close-packed rows along x, and its lowest 32 atoms are held. In PBEsol the slab's moments of over 0.3 μB are all parallel. The clean slab was relaxed in each semilocal method, also from one random shake, after which it distorted by up to 0.34 Å in PBEsol (which lowers the cell by 0.03 eV). Each method keeps its own lowest structure, and the others' began from r²SCAN+rVV10's. No other reconstruction was tried, whatever the real face does.", "method": {"PBEsol": "Plane-wave PAW in the DFT code, with a cutoff of 420 eV (the middle of a smooth one), 3 × 3 k-points centred on Γ, Gaussian smearing of 0.15 eV extrapolated to zero, and a dipole correction. Spin is collinear, with a free moment. Each site and saddle is converged to 0.03 eV/Å on DFT's own forces, and each saddle's DFT curvature along its path is negative or nearly zero, unless a doubt says otherwise. Forces had an SCF tolerance of 1e-6 eV an atom, which is looser than the default. Each energy had the default, and the program's search for lower electronic states. In a magnetic slab that search keeps the order of the slab's moments.", "r²SCAN+rVV10": "Converged in the same way at its own lattice constant (+0.9%), with a cutoff of 450 eV. PBEsol's points didn't give its barriers, so it had a search of its own, from those paths.", "RPBE": "Converged in the same way at its own lattice constant (+2.3%), with a cutoff of 420 eV. Its points began at PBEsol's, and it had no search of its own for other sites or paths.", "search": "The learned potential PET-MAD-S v1.6.0, corrected to this case's 179 PBEsol points, proposed the structures. From 25 unlike places it found 6 sites and traced 16 paths between sites, and 6 exchanges with one surface atom, of which DFT followed the lowest if it came within about 0.6 eV of the hops. Every energy here is DFT's, but which sites a saddle joins, and the stability of each point in other directions, rest on that corrected potential. An exchange that DFT didn't follow can still end far below the adatom's lowest site.", "left_out": "The energies have no zero-point or thermal part, and no spin–orbit coupling. The cell is neutral, and the surface has no defects but those named."}, "known_errors": ["No measurement on a strained, capped, alloyed or partly covered metal was compared. Against 87 measured barriers on flat faces, mostly of metals, r²SCAN+rVV10's median error is 26% (0.08 eV), more often too high than too low, which misses our mark of 20%. Between cases that share an adatom or a substrate and differ by over 0.1 eV, it has the right order in 169 of 186 pairs, with a mean error of 47% of the mean difference. The measurements have errors too, and those of different laboratories sometimes differ severalfold. On the 67 that all three have, the median errors are 25% in r²SCAN+rVV10, 26% in PBEsol and 19% in RPBE.", "Against 26 measured adsorption energies of metal atoms, nearly all on metals, r²SCAN+rVV10's median error is 26% (0.53 eV; always guessing the measured median gives 15%), and it binds too strongly in 21. That misses our mark of 10%.", "A harder search from other starts, begun on another potential, was made for 24 random cases of this sort. It changed none of 31 barriers by over 0.03 eV, and 2 more had a value in only one of the searches. Rearranged structures are only met by chance, and it met one over 0.1 eV below the usual search's lowest in 1 of those cases. In one its lowest site was 1.6 eV (20%) higher.", "In 15 random cases on flat metals, two more layers with a finer k-mesh and more vacuum changed barriers by a mean of 0.01 eV (2% of their mean size) and at most 0.03 eV, and adsorption energies by a mean of 0.04 eV (1% or less of their mean size) and at most 0.14 eV. In 1 case the larger cell gave no barrier. In one more the two cells' lowest sites were unlike structures, 2.8 eV apart.", "In 11 random cases on flat metals, a wider cell changed barriers by a mean of 0.01 eV (3% of their mean size) and at most 0.07 eV, and adsorption energies by a mean of 0.04 eV (1% of their mean size) and at most 0.11 eV. In one more the two cells' lowest sites were unlike structures, 1.1 eV apart."], "meanings": "An adsorption energy is from the clean slab and the free atom, and is negative where the atom binds. A barrier for hopping is the highest saddle on the lowest route that was found from the adatom's lowest site to a copy of it, less that site's energy. A structure counts as rearranged, and not as a site, if an atom of the slab has left its place, or if the adatom lies over 2 Å below where it would touch the slab from above (by covalent radii).", "doubts": ["Some of these results are doubtful; see the notes after them."], "energies_eV": {"barrier for hopping, in the easiest direction": {"PBEsol": 0.258, "r²SCAN+rVV10": 0.022, "RPBE": 0.153}, "adsorption energy": {"PBEsol": -7.105, "r²SCAN+rVV10": -5.692, "RPBE": -5.53}}, "agreement_between_methods": ["The barrier for hopping spans 0.236 eV among these 3 methods, or 164% of their mean size.", "The adsorption energy spans 1.575 eV among these 3 methods, or 26% of their mean size.", "They agree on the sign of each energy that more than one of them gives."], "rates_per_second": {"about": "At 25, 100, 250 and 400 °C, for crossing one copy of that saddle from the site that its barrier counts from, by transition-state theory with no tunnelling or recrossing. The prefactors haven't been checked against measurements, and an error of 0.1 eV in a barrier changes a rate 49-fold at 25 °C and 5.6-fold at 400 °C.", "hopping, in the easiest direction": {"prefactor": "6.2e12, 7.8e12, 1.1e13, 1.4e13 (assumed to be kT/h, so these rates may be tenfold off or more)", "note": "The barrier is under 3 kT from 25 °C in r²SCAN+rVV10, and from 400 °C in RPBE. The motion is then no longer by separate hops, and the rate is only a scale.", "PBEsol": "2.7e8, 2.5e9, 3.6e10, 1.6e11", "r²SCAN+rVV10": "2.6e12, 3.9e12, 6.7e12, 9.6e12", "RPBE": "1.6e10, 6.7e10, 3.7e11, 1.0e12", "fastest_over_slowest": "9.8e3, 1.5e3, 1.9e2, 58"}}, "routes_in_PBEsol": {"barrier for hopping, in the easiest direction": "Routes of this height span the whole plane. On the corrected potential one of them has 8 moves, of 2.8, 2.8, 2.8, 2.8, 2.8, 2.8, 2.8 and 2.8 Å, and advances by (-5.6, 9.8) Å."}, "sites_and_saddles_in_PBEsol": {"lowest site": {"place": "an fcc hollow (above no atom of the second layer)", "nearest_neighbours_A": "1 Ti at 2.41, 2 Ti at 2.42", "height_over_the_clean_slab's_outermost_atom_A": 1.21, "most_displaced_atom_of_the_slab": "Ti, by 0.54 Å", "adatom's_Hirshfeld_moment_muB_along_the_top_layer's": 0.0, "change_in_the_work_function_eV": -0.14, "atoms_around_the_adatom_A": "W 0.00 0.00 0.00; Ti 0.00 -1.65 -1.76; Ti -1.43 0.85 -1.75; Ti 1.44 0.85 -1.75; Ti -2.65 -1.52 -1.30; Ti 2.66 -1.51 -1.30; Ti 0.01 3.09 -1.29"}, "saddle of the hop": {"energy_over_the_lowest_site_eV": 0.258, "place": "0.7 Å from the site atop an atom", "nearest_neighbours_A": "1 Ti at 2.29, 2 Ti at 2.61", "height_over_the_clean_slab's_outermost_atom_A": 1.25, "most_displaced_atom_of_the_slab": "Ti, by 0.53 Å", "adatom's_Hirshfeld_moment_muB_along_the_top_layer's": 0.0, "change_in_the_work_function_eV": -0.07, "adatom's_rough_share_of_the_motion_along_the_path": 0.48, "atoms_around_the_adatom_A": "W 0.00 0.00 0.00; Ti 0.72 -0.41 -2.13; Ti -2.10 -0.28 -1.52; Ti -0.81 1.97 -1.51; Ti -0.71 -2.58 -1.21; Ti 1.90 1.92 -1.24; Ti 1.97 -2.80 -1.49; Ti 3.43 -0.31 -1.50; Ti -0.96 0.56 -3.99"}, "other site 1": {"energy_over_the_lowest_site_eV": 0.0, "place": "an fcc hollow (above no atom of the second layer)", "nearest_neighbours_A": "1 Ti at 2.41, 2 Ti at 2.42", "height_over_the_clean_slab's_outermost_atom_A": 1.21, "most_displaced_atom_of_the_slab": "Ti, by 0.55 Å", "adatom's_Hirshfeld_moment_muB_along_the_top_layer's": 0.0, "change_in_the_work_function_eV": -0.14, "atoms_around_the_adatom_A": "W 0.00 0.00 0.00; Ti -1.43 0.82 -1.76; Ti 1.45 0.82 -1.75; Ti 0.01 -1.67 -1.75; Ti -2.64 -1.54 -1.30; Ti 0.01 3.06 -1.30; Ti 2.67 -1.54 -1.30"}, "other site 2": {"energy_over_the_lowest_site_eV": 0.0, "place": "an fcc hollow (above no atom of the second layer)", "nearest_neighbours_A": "1 Ti at 2.41, 2 Ti at 2.42", "height_over_the_clean_slab's_outermost_atom_A": 1.21, "most_displaced_atom_of_the_slab": "Ti, by 0.33 Å", "adatom's_Hirshfeld_moment_muB_along_the_top_layer's": 0.0, "change_in_the_work_function_eV": -0.14, "atoms_around_the_adatom_A": "W 0.00 0.00 0.00; Ti 1.42 0.82 -1.76; Ti -1.46 0.81 -1.75; Ti -0.02 -1.67 -1.75; Ti -0.02 3.05 -1.30; Ti 2.63 -1.55 -1.30; Ti -2.69 -1.55 -1.30"}, "other site 3": {"energy_over_the_lowest_site_eV": 0.001, "place": "an fcc hollow (above no atom of the second layer)", "nearest_neighbours_A": "2 Ti at 2.41, 1 Ti at 2.42", "height_over_the_clean_slab's_outermost_atom_A": 1.21, "most_displaced_atom_of_the_slab": "Ti, by 0.40 Å", "adatom's_Hirshfeld_moment_muB_along_the_top_layer's": 0.0, "change_in_the_work_function_eV": -0.14, "atoms_around_the_adatom_A": "W 0.00 0.00 0.00; Ti 0.01 -1.66 -1.75; Ti -1.43 0.84 -1.75; Ti 1.45 0.83 -1.75; Ti -2.65 -1.53 -1.30; Ti 2.67 -1.53 -1.30; Ti 0.01 3.08 -1.31"}}, "in_the_other_searches": {"r²SCAN+rVV10": {"lowest site": {"nearest_neighbours_A": "1 Ti at 2.29, 2 Ti at 2.63", "size_of_the_adatom's_moment_muB": 1.17}, "saddle of the easiest hop": {"place": "0.5 Å from the site atop an atom", "nearest_neighbours_A": "1 Ti at 2.26, 1 Ti at 2.70", "size_of_the_adatom's_moment_muB": 1.17}}}, "clean_surface": {"work_function_eV": {"PBEsol": 4.47, "r²SCAN+rVV10": 4.09, "RPBE": 4.13}, "top_layer's_d_band_centre_from_the_Fermi_level_eV": {"PBEsol": {"Ti": 1.12}}, "largest_Hirshfeld_moment_of_an_atom_muB": {"PBEsol": 0.34, "r²SCAN+rVV10": 1.49, "RPBE": 1.03}}, "free_atom": {"moment_muB": {"PBEsol": 6.0, "r²SCAN+rVV10": 6.0, "RPBE": 6.0}, "note": "Each is that method's lowest state, while the real atom has 4 unpaired electrons (by ASE's table)."}, "notes_on_the_results": {"doubts": ["The separate search in r²SCAN+rVV10 gave a lower barrier for hopping in the easiest direction. Its saddle isn't quite PBEsol's, so the difference may be a missed path's, and not the functional's.", "At the other site 1 an atom far from the adatom has moved by 0.4 Å, so its energy probably depends on the cell's size.", "At the other site 3 an atom far from the adatom has moved by 0.4 Å, so its energy probably depends on the cell's size.", "For the clean slab, the program warned in PBEsol that it couldn't confirm the electronic state as the lowest.", "The methods give the adatom unlike spins at its lowest site, with 0.0 μB in PBEsol, 1.2 μB in r²SCAN+rVV10 and 0.1 μB in RPBE.", "The clean slab takes another structure in PBEsol than in r²SCAN+rVV10, so their values are for unlike surfaces."]}, "run_times": ["r²SCAN+rVV10 relaxation of a bulk metal in the DFT code (2 atoms): 12 s on 8 vCPUs (AMD EPYC).", "r²SCAN+rVV10 relaxation of a clean slab (64 atoms): 1,683 s on 16 vCPUs (AMD EPYC).", "PBEsol relaxation of a bulk metal in the DFT code (2 atoms): 9 s on 8 vCPUs (AMD EPYC).", "PBEsol relaxation of a clean slab, 2 runs (64 atoms): 147 to 1,317 s each on 16 vCPUs (Intel Xeon).", "search for sites and paths on the learned potential PET-MAD-S v1.6.0 (65 atoms): 1,653 s on 8 vCPUs (AMD EPYC).", "PBEsol single points that steer the search in the DFT code, 40 runs (65 atoms): 435 to 2,875 s each on 16 vCPUs (AMD EPYC, AMD EPYC 9755, Intel Xeon, Intel Xeon 6975P-C).", "search for sites and paths on the learned potential PET-MAD-S v1.6.0, corrected to the DFT points so far, 5 runs (65 atoms): 356 to 1,299 s each on 16 vCPUs (AMD EPYC, Intel Xeon).", "PBEsol points that settle a minimum, and its search for lower states, in the DFT code, 9 runs (65 atoms): 927 to 5,295 s each on 16 vCPUs (AMD EPYC, Intel Xeon).", "PBEsol points that settle a saddle, and its search for lower states, in the DFT code, 13 runs (65 atoms): 1,218 to 3,406 s each on 16 vCPUs (AMD EPYC, Intel Xeon).", "search for sites and paths on the learned potential PET-MAD-S v1.6.0, corrected to the DFT points so far, 5 runs (65 atoms): 231 to 536 s each on 8 vCPUs (AMD EPYC).", "PBEsol single point of a clean slab, with the search for lower states, in the DFT code (64 atoms): 694 s on 16 vCPUs (Intel Xeon).", "PBEsol states of a free atom in the DFT code (1 atoms): 13 s on 8 vCPUs (AMD EPYC).", "r²SCAN+rVV10 single point of a clean slab, with the search for lower states, in the DFT code (64 atoms): 656 s on 16 vCPUs (Intel Xeon 6975P-C).", "r²SCAN+rVV10 states of a free atom in the DFT code (1 atoms): 31 s on 8 vCPUs (AMD EPYC).", "r²SCAN+rVV10 points that settle a saddle, and its search for lower states, in the DFT code, 6 runs (65 atoms): 69 to 127 s each on one H100.", "r²SCAN+rVV10 points that settle a minimum, and its search for lower states, in the DFT code, 4 runs (65 atoms): 43 to 93 s each on one H100.", "r²SCAN+rVV10 single points that steer the search in the DFT code (65 atoms): 21 s on one H100.", "RPBE relaxation of a bulk metal in the DFT code (2 atoms): 9 s on 8 vCPUs (AMD EPYC).", "RPBE relaxation of a clean slab, 2 runs (64 atoms): 71 to 881 s each on 16 vCPUs (Intel Xeon, Intel Xeon 6975P-C).", "RPBE single point of a clean slab, with the search for lower states, in the DFT code (64 atoms): 1,056 s on 16 vCPUs (AMD EPYC 9755).", "RPBE states of a free atom in the DFT code (1 atoms): 13 s on 8 vCPUs (AMD EPYC).", "RPBE points that settle a saddle, and its search for lower states, in the DFT code, 5 runs (65 atoms): 75 to 117 s each on one H100.", "RPBE points that settle a minimum, and its search for lower states, in the DFT code, 3 runs (65 atoms): 58 to 78 s each on one H100."]}